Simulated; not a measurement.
{"formula": "Sc6As2Se3S", "space_group": "C2/m", "property": "optical response and colour of a metal", "method": {"name": "r²SCAN", "program": "dft", "known_error": "In our tests on 21 metals, its reflectance near 633 nm missed the measured one by 4 percentage points in the median, but by 19 to 28 in copper, TiN and AuAl₂, and in an earlier test by 38 in VN."}, "notes": ["The spectrum is that of independent particles, without local fields or spin–orbit coupling. The free electrons' damping isn't calculated, but taken as 0.1 eV. The transitions between bands are smeared by 0.1 eV, and their lifetimes, which would smooth peaks and dips, are left out.", "A reflectance is a flat surface's at normal incidence, and the colour is that of its mirror reflection in daylight. They and ε are means over polarisations. The film is free-standing and has that mean ε, and the sunlight is AM1.5G. The sphere is far smaller than the wavelength, and a value for a range is a mean over photon energy. The dip is the lowest clear local minimum from 390 to 750 nm, and its place is only rough.", "The lowest plasmon is taken as the first energy at which ε₁ rises through zero with an ε₂ under 2, or under 5 if that zero is sharp. The strongest peak of energy loss can lie far higher. Over 8 eV ε₁ often grazes zero, so the plasmon can be many eV wide, and another zero could have counted. Its energy hasn't been tested against measurement."], "structure": {"cell": {"a": 16.792, "b": 3.827, "c": 7.701, "beta": 103.83}, "sites": [["Sc", "4i", 0.1587, 0, 0.5875], ["Sc", "4i", 0.1687, 0, 0.0744], ["Sc", "4i", 0.497, 0, 0.2685], ["As", "4i", 0.3334, 0, 0.1681], ["Se", "2a", 0, 0, 0], ["Se", "4i", 0.3329, 0, 0.6659], ["S", "2c", 0, 0, 0.5]], "relaxed_in": "r²SCAN", "starting_structure": "a calculated one from the Alexandria database"}, "values": {"unscreened_plasma_energy_of_free_electrons_eV": 3.41, "least_unscreened_plasma_energy_over_polarisations_eV": 2.83, "polarisation_of_plasmon_and_onset": "in the direction in which the crystal conducts best", "lowest_plasmon_eV": 18.22, "interband_onset_eV": null, "reflectance_percent": {"450 nm": 27, "550 nm": 22, "633 nm": 21, "650 nm": 21}, "permittivity_at_633_nm": {"ε1": 2.1, "ε2": 4.1}, "dip_in_reflectance": {"wavelength_nm": 620, "reflectance_percent": 21}, "interband_ε2": {"0.5 eV": 29, "0.75 eV": 10, "1 eV": 14, "1.25 eV": 7.6, "1.5 eV": 4.8, "2 eV": 4.0, "3 eV": 6.3, "5 eV": 8.9}, "colour_CIELAB": {"L*": 54, "a*": 0, "b*": -7, "C*": 7}, "sunlight_absorbed_by_an_opaque_piece_percent": 54, "daylight_through_a_10_nm_film_percent": 63, "width_of_hyperbolic_range_eV": 0.0, "absorption_of_a_small_sphere_in_water_um2_per_um3": {"400 to 700 nm": 16, "700 to 1350 nm": 19}, "mean_interband_ε2_from_800_to_2500_nm": 11}, "ground_state": {"method": "r²SCAN", "program": "dft", "energy_above_hull_meV_per_atom": 21, "magnetic_order": "none"}, "notes_on_the_results": {"notes": ["The free electrons' plasma energy is 3.41 eV (4.0 along b, 3.3 nearly perpendicular to the ab plane and 2.8 at 9° from a). The plasmon is given for light polarised in the direction in which the crystal conducts best. That polarisation's ε₁ first rises through zero at 1.72 eV, but with an ε₂ of 3.0 that is too damped to count as a plasmon. With such a loss a zero counts only if its width is under a fifth of its energy, and this one's width is 0.48 eV. The lowest zero that is sharp, or has little loss, is the plasmon at 18.22 eV.", "Up to 8 eV, the mean ε₂ of the transitions between bands has a local peak of 9.0 at 5.1 eV. For light polarised in the direction in which the crystal conducts best, the ε₂ of the transitions between bands is already over 1 at 0.3 eV, the lowest energy that is looked at, so no onset is given. A clear window, in which it stays under 1 just above the plasmon, is looked for only where the plasmon lies under 5 eV.", "At 633 nm, depending on the polarisation, the reflectance runs from 18 to 26%, a contrast of 8 points.", "Between 0.5 and 5 eV, a small sphere of it in water absorbs with its most prominent peak at 1.54 eV, where its cross-section for each volume is 41 μm² per μm³ and ε is −2.9 + 2.9i for the polarisation that absorbs most. The sphere's plasmon needs ε₁ near −3.5 and a small ε₂.", "From 7.01 eV to 7.60 eV, ε₁ is negative for one polarisation and positive for another, and that is the widest of several such stretches. But to count as hyperbolic it has to be larger in size than ε₂ in both, and no such range is 0.05 eV wide. Within that stretch it comes nearest at 7.22 eV, where ε is −0.32 + 6.2i at 6° from c and 0.32 + 5.8i nearly perpendicular to the bc plane."]}, "run_times": {"this_property": ["r²SCAN single point with independent-particle optics (12 atoms, 288 k-points, 144-point k-mesh for the optics, 176 bands, k·p interpolation between the k-points): 70 s on 16 vCPUs (AMD EPYC)."]}}